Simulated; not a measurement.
{"material": "amorphous Si₀.₉Zr₀.₁O₂ on GaN", "family": "amorphous insulators on GaN and silicon carbide", "design": {"channel": "GaN", "host": "Si", "guest": "Zr", "share": 0.1, "nitrogen": 0}, "what": "one periodic stack of amorphous Si₀.₉Zr₀.₁O₂ and GaN(0001), with two interfaces", "formula": "Ga120Zr4H18N120O89Si36", "method": "Quenched from the melt with the learned potential PET-MAD, and partly relaxed in r²SCAN with the channel's inner planes held. The barriers use this stack's line-up, HSE06 edges for the channel, and dielectric-dependent PBE0 edges for the vibrating glass. The channel is two mirrored halves, whose backs are capped with hydrogen and face each other across a gap.", "check_against_measurements": {"summary": "Barriers for holes were compared with 18 photoemission values from three groups, mostly of simple oxides on GaN. A change of insulator within one group's values was 0.63 eV off, against 1.03 eV for predicting no change, but among the metal oxides alone it was hardly better than predicting no change. Barriers for electrons failed the same check (1.6 eV off, no better than no change), and oxynitrides, the interface's own dipole and the other properties are unchecked.", "properties": {"barrier for holes": {"bar": "missed, with an error in a change of 0.63 eV, where 0.5 was allowed and predicting no change gives 1.03", "least_change_taken_as_resolved": "0.65 eV"}}, "failed": {"barrier for electrons": "an error in a change of 1.63 eV, against a bar of 0.50 and 1.60 for predicting no change"}}, "known_limit": "Against 12 measured cases on GaN and SiC, ten of this method's conduction edges were within about 0.8 eV, as often high as low. MgO's was about 3 eV too low, and that of an oxide of Al and Ti 1.5 eV too high. So a change in the barrier for electrons between insulators was no better than predicting none.", "caveats": ["By our own rule, a cell is partly crystallised if its cations' strongest Bragg peak is over half a perfect crystal's. Glassy ones have 0.15 to 0.4 of it, and some lie between.", "The hybrid's gaps of these glasses can miss those of real films by about 2 eV either way. Silica's is 9.9 eV against a measured 8.9 (Afanas'ev and Stesmans, 2000), and MgO's barriers on GaN are 2.3 eV for holes and 0.1 for electrons, against a measured 1.2 and 2.8 (Supardan and colleagues, 2019)."], "against_photoemission": "This very pair wasn't compared. In the check's SiO₂ on GaN, the barrier for holes is within 0.1 eV of the median of 2 series of measurements (whose values span 1.2 eV). This design may miss by another amount.", "quench_ps": 13.8, "partly_crystallised": false, "strongest_bragg_peak_of_the_cations": 0.227, "barriers_ev": {"electrons": 4.616, "holes": 1.622}, "r2scan_gap_at_one_k_point_ev": 1.394, "largest_force_left_ev_angstrom": 0.042, "structure_from_learned_potential": {"lattice_angstrom": [[9.567, 5.524, 0.0], [-9.567, 5.524, 0.0], [0.0, 0.0, 48.615]], "sites_fractional": [["Ga", 0.9953, 0.5017, 0.5719], ["Ga", 0.1715, 0.8375, 0.5756], ["Ga", 0.0039, 0.0009, 0.5761], ["Ga", 0.1697, 0.3309, 0.5781], ["Ga", 0.3307, 0.6656, 0.576], ["Ga", 0.3352, 0.1667, 0.5731], ["Ga", 0.497, 0.5027, 0.5765], ["Ga", 0.6844, 0.8316, 0.578], ["Ga", 0.5024, 0.0031, 0.5757], ["Ga", 0.6642, 0.3336, 0.5768], ["Ga", 0.8386, 0.6699, 0.5819], ["Ga", 0.8337, 0.1687, 0.5788], ["N", 0.1656, 0.6662, 0.5631], ["N", 0.3354, 0.0005, 0.5615], ["N", 0.1669, 0.1662, 0.5626], ["N", 0.3284, 0.4995, 0.5633], ["N", 0.5076, 0.8323, 0.5667], ["N", 0.4991, 0.3379, 0.563], ["N", 0.6706, 0.662, 0.5643], ["N", 0.8379, 0.0057, 0.5641], ["N", 0.6713, 0.1694, 0.5635], ["N", 0.829, 0.499, 0.5634], ["N", 0.002, 0.8328, 0.5646], ["N", 0.003, 0.3358, 0.5655], ["Ga", 0.1672, 0.6673, 0.5227], ["Ga", 0.3335, 0.9999, 0.5224], ["Ga", 0.1662, 0.1664, 0.523], ["Ga", 0.3325, 0.4992, 0.5235], ["Ga", 0.502, 0.8335, 0.5245], ["Ga", 0.5005, 0.3347, 0.5232], ["Ga", 0.6679, 0.6659, 0.5242], ["Ga", 0.8337, 0.001, 0.5239], ["Ga", 0.668, 0.1676, 0.5238], ["Ga", 0.8311, 0.5003, 0.5234], ["Ga", 0.9992, 0.8323, 0.5242], ["Ga", 0.0004, 0.3322, 0.5239], ["N", 0.0, 0.5, 0.5105], ["N", 0.1667, 0.8333, 0.5105], ["N", 0.0, 0.0, 0.5105], ["N", 0.1667, 0.3333, 0.5105], ["N", 0.3333, 0.6667, 0.5105], ["N", 0.3333, 0.1667, 0.5105], ["N", 0.5, 0.5, 0.5105], ["N", 0.6667, 0.8333, 0.5105], ["N", 0.5, 0.0, 0.5105], ["N", 0.6667, 0.3333, 0.5105], ["N", 0.8333, 0.6667, 0.5105], ["N", 0.8333, 0.1667, 0.5105], ["Ga", 0.0, 0.5, 0.4703], ["Ga", 0.1667, 0.8333, 0.4703], ["Ga", 0.0, 0.0, 0.4703], ["Ga", 0.1667, 0.3333, 0.4703], ["Ga", 0.3333, 0.6667, 0.4703], ["Ga", 0.3333, 0.1667, 0.4703], ["Ga", 0.5, 0.5, 0.4703], ["Ga", 0.6667, 0.8333, 0.4703], ["Ga", 0.5, 0.0, 0.4703], ["Ga", 0.6667, 0.3333, 0.4703], ["Ga", 0.8333, 0.6667, 0.4703], ["Ga", 0.8333, 0.1667, 0.4703], ["N", 0.1667, 0.6667, 0.4571], ["N", 0.3333, 1.0, 0.4571], ["N", 0.1667, 0.1667, 0.4571], ["N", 0.3333, 0.5, 0.4571], ["N", 0.5, 0.8333, 0.4571], ["N", 0.5, 0.3333, 0.4571], ["N", 0.6667, 0.6667, 0.4571], ["N", 0.8333, 1.0, 0.4571], ["N", 0.6667, 0.1667, 0.4571], ["N", 0.8333, 0.5, 0.4571], ["N", 0.0, 0.8333, 0.4571], ["N", 1.0, 0.3333, 0.4571], ["Ga", 0.1667, 0.6667, 0.4169], ["Ga", 0.3333, 1.0, 0.4169], ["Ga", 0.1667, 0.1667, 0.4169], ["Ga", 0.3333, 0.5, 0.4169], ["Ga", 0.5, 0.8333, 0.4169], ["Ga", 0.5, 0.3333, 0.4169], ["Ga", 0.6667, 0.6667, 0.4169], ["Ga", 0.8333, 1.0, 0.4169], ["Ga", 0.6667, 0.1667, 0.4169], ["Ga", 0.8333, 0.5, 0.4169], ["Ga", 0.0, 0.8333, 0.4169], ["Ga", 1.0, 0.3333, 0.4169], ["N", 0.0, 0.5, 0.4037], ["N", 0.1667, 0.8333, 0.4037], ["N", 0.0, 0.0, 0.4037], ["N", 0.1667, 0.3333, 0.4037], ["N", 0.3333, 0.6667, 0.4037], ["N", 0.3333, 0.1667, 0.4037], ["N", 0.5, 0.5, 0.4037], ["N", 0.6667, 0.8333, 0.4037], ["N", 0.5, 0.0, 0.4037], ["N", 0.6667, 0.3333, 0.4037], ["N", 0.8333, 0.6667, 0.4037], ["N", 0.8333, 0.1667, 0.4037], ["Ga", 0.0, 0.5, 0.3634], ["Ga", 0.1667, 0.8333, 0.3634], ["Ga", 0.0, 0.0, 0.3634], ["Ga", 0.1667, 0.3333, 0.3634], ["Ga", 0.3333, 0.6667, 0.3634], ["Ga", 0.3333, 0.1667, 0.3634], ["Ga", 0.5, 0.5, 0.3634], ["Ga", 0.6667, 0.8333, 0.3634], ["Ga", 0.5, 0.0, 0.3634], ["Ga", 0.6667, 0.3333, 0.3634], ["Ga", 0.8333, 0.6667, 0.3634], ["Ga", 0.8333, 0.1667, 0.3634], ["N", 0.1667, 0.6667, 0.3503], ["N", 0.3333, 1.0, 0.3503], ["N", 0.1667, 0.1667, 0.3503], ["N", 0.3333, 0.5, 0.3503], ["N", 0.5, 0.8333, 0.3503], ["N", 0.5, 0.3333, 0.3503], ["N", 0.6667, 0.6667, 0.3503], ["N", 0.8333, 1.0, 0.3503], ["N", 0.6667, 0.1667, 0.3503], ["N", 0.8333, 0.5, 0.3503], ["N", 0.0, 0.8333, 0.3503], ["N", 1.0, 0.3333, 0.3503], ["H", 0.3333, 1.0, 0.3293], ["H", 0.1667, 0.1667, 0.3293], ["H", 0.3333, 0.5, 0.3293], ["H", 0.5, 0.8333, 0.3293], ["H", 0.6667, 0.6667, 0.3293], ["H", 0.6667, 0.1667, 0.3293], ["H", 0.8333, 0.5, 0.3293], ["H", 0.0, 0.8333, 0.3293], ["H", 1.0, 0.3333, 0.3293], ["Ga", 0.0013, 0.4995, 0.9993], ["Ga", 0.1692, 0.8343, 0.0015], ["Ga", 0.9971, 0.9974, 0.0033], ["Ga", 0.1682, 0.3337, 0.0001], ["Ga", 0.3363, 0.6669, 0.0007], ["Ga", 0.3362, 0.1665, 0.007], ["Ga", 0.5107, 0.5024, 0.9969], ["Ga", 0.6655, 0.8348, 0.0029], ["Ga", 0.5018, 0.0008, 0.9988], ["Ga", 0.6665, 0.3306, 0.9979], ["Ga", 0.8355, 0.6733, 0.998], ["Ga", 0.8353, 0.1673, 0.999], ["N", 0.1684, 0.6657, 0.0133], ["N", 0.3368, 0.0015, 0.0147], ["N", 0.1677, 0.1668, 0.013], ["N", 0.3409, 0.5001, 0.012], ["N", 0.4961, 0.8334, 0.0139], ["N", 0.5022, 0.3346, 0.0133], ["N", 0.6689, 0.6682, 0.0133], ["N", 0.8341, 0.003, 0.0153], ["N", 0.6684, 0.1667, 0.0122], ["N", 0.8337, 0.5024, 0.0108], ["N", 0.0024, 0.8333, 0.0141], ["N", 0.0004, 0.3323, 0.0133], ["Ga", 0.1668, 0.6658, 0.0533], ["Ga", 0.3342, 0.9988, 0.0545], ["Ga", 0.1657, 0.1671, 0.0542], ["Ga", 0.3356, 0.5004, 0.0526], ["Ga", 0.499, 0.8334, 0.0537], ["Ga", 0.5026, 0.3359, 0.0537], ["Ga", 0.6672, 0.6664, 0.0531], ["Ga", 0.8329, 0.0011, 0.0544], ["Ga", 0.6671, 0.1667, 0.0525], ["Ga", 0.8336, 0.5007, 0.0521], ["Ga", 0.9996, 0.8322, 0.0538], ["Ga", 0.9992, 0.3328, 0.0532], ["N", 0.0, 0.5, 0.0666], ["N", 0.1667, 0.8333, 0.0666], ["N", 0.0, 0.0, 0.0666], ["N", 0.1667, 0.3333, 0.0666], ["N", 0.3333, 0.6667, 0.0666], ["N", 0.3333, 0.1667, 0.0666], ["N", 0.5, 0.5, 0.0666], ["N", 0.6667, 0.8333, 0.0666], ["N", 0.5, 0.0, 0.0666], ["N", 0.6667, 0.3333, 0.0666], ["N", 0.8333, 0.6667, 0.0666], ["N", 0.8333, 0.1667, 0.0666], ["Ga", 0.0, 0.5, 0.1068], ["Ga", 0.1667, 0.8333, 0.1068], ["Ga", 0.0, 0.0, 0.1068], ["Ga", 0.1667, 0.3333, 0.1068], ["Ga", 0.3333, 0.6667, 0.1068], ["Ga", 0.3333, 0.1667, 0.1068], ["Ga", 0.5, 0.5, 0.1068], ["Ga", 0.6667, 0.8333, 0.1068], ["Ga", 0.5, 0.0, 0.1068], ["Ga", 0.6667, 0.3333, 0.1068], ["Ga", 0.8333, 0.6667, 0.1068], ["Ga", 0.8333, 0.1667, 0.1068], ["N", 0.1667, 0.6667, 0.12], ["N", 0.3333, 1.0, 0.12], ["N", 0.1667, 0.1667, 0.12], ["N", 0.3333, 0.5, 0.12], ["N", 0.5, 0.8333, 0.12], ["N", 0.5, 0.3333, 0.12], ["N", 0.6667, 0.6667, 0.12], ["N", 0.8333, 1.0, 0.12], ["N", 0.6667, 0.1667, 0.12], ["N", 0.8333, 0.5, 0.12], ["N", 0.0, 0.8333, 0.12], ["N", 1.0, 0.3333, 0.12], ["Ga", 0.1667, 0.6667, 0.1603], ["Ga", 0.3333, 1.0, 0.1603], ["Ga", 0.1667, 0.1667, 0.1603], ["Ga", 0.3333, 0.5, 0.1603], ["Ga", 0.5, 0.8333, 0.1603], ["Ga", 0.5, 0.3333, 0.1603], ["Ga", 0.6667, 0.6667, 0.1603], ["Ga", 0.8333, 1.0, 0.1603], ["Ga", 0.6667, 0.1667, 0.1603], ["Ga", 0.8333, 0.5, 0.1603], ["Ga", 0.0, 0.8333, 0.1603], ["Ga", 1.0, 0.3333, 0.1603], ["N", 0.0, 0.5, 0.1734], ["N", 0.1667, 0.8333, 0.1734], ["N", 0.0, 0.0, 0.1734], ["N", 0.1667, 0.3333, 0.1734], ["N", 0.3333, 0.6667, 0.1734], ["N", 0.3333, 0.1667, 0.1734], ["N", 0.5, 0.5, 0.1734], ["N", 0.6667, 0.8333, 0.1734], ["N", 0.5, 0.0, 0.1734], ["N", 0.6667, 0.3333, 0.1734], ["N", 0.8333, 0.6667, 0.1734], ["N", 0.8333, 0.1667, 0.1734], ["Ga", 0.0, 0.5, 0.2137], ["Ga", 0.1667, 0.8333, 0.2137], ["Ga", 0.0, 0.0, 0.2137], ["Ga", 0.1667, 0.3333, 0.2137], ["Ga", 0.3333, 0.6667, 0.2137], ["Ga", 0.3333, 0.1667, 0.2137], ["Ga", 0.5, 0.5, 0.2137], ["Ga", 0.6667, 0.8333, 0.2137], ["Ga", 0.5, 0.0, 0.2137], ["Ga", 0.6667, 0.3333, 0.2137], ["Ga", 0.8333, 0.6667, 0.2137], ["Ga", 0.8333, 0.1667, 0.2137], ["N", 0.1667, 0.6667, 0.2269], ["N", 0.3333, 1.0, 0.2269], ["N", 0.1667, 0.1667, 0.2269], ["N", 0.3333, 0.5, 0.2269], ["N", 0.5, 0.8333, 0.2269], ["N", 0.5, 0.3333, 0.2269], ["N", 0.6667, 0.6667, 0.2269], ["N", 0.8333, 1.0, 0.2269], ["N", 0.6667, 0.1667, 0.2269], ["N", 0.8333, 0.5, 0.2269], ["N", 0.0, 0.8333, 0.2269], ["N", 1.0, 0.3333, 0.2269], ["H", 0.3333, 1.0, 0.2478], ["H", 0.1667, 0.1667, 0.2478], ["H", 0.3333, 0.5, 0.2478], ["H", 0.5, 0.8333, 0.2478], ["H", 0.6667, 0.6667, 0.2478], ["H", 0.6667, 0.1667, 0.2478], ["H", 0.8333, 0.5, 0.2478], ["H", 0.0, 0.8333, 0.2478], ["H", 1.0, 0.3333, 0.2478], ["O", 0.5527, 0.8645, 0.6896], ["O", 0.6467, 0.5742, 0.7816], ["O", 0.827, 0.5675, 0.6696], ["O", 0.5716, 0.5081, 0.9616], ["Si", 0.5139, 0.6823, 0.8808], ["O", 0.8902, 0.6113, 0.6135], ["O", 0.1922, 0.7168, 0.8583], ["O", 0.178, 0.132, 0.7709], ["O", 0.206, 0.8372, 0.6116], ["O", 0.4332, 0.2728, 0.8658], ["O", 0.0327, 0.4923, 0.9626], ["Zr", 0.4155, 0.2188, 0.6893], ["Si", 0.353, 0.7917, 0.8497], ["O", 0.5152, 0.3583, 0.9162], ["Si", 0.0155, 0.4014, 0.7608], ["O", 0.3414, 0.169, 0.6125], ["Si", 0.764, 0.9505, 0.8562], ["Zr", 0.9888, 0.2431, 0.7067], ["O", 0.7892, 0.6379, 0.7362], ["Si", 0.3256, 0.9287, 0.9454], ["O", 0.7978, 0.8352, 0.7742], ["Si", 0.9165, 0.9098, 0.6325], ["O", 0.4965, 0.9743, 0.738], ["O", 0.8067, 0.2775, 0.8347], ["Si", 0.9203, 0.8575, 0.9432], ["O", 0.1064, 0.3244, 0.7659], ["O", 0.1625, 0.9173, 0.8786], ["O", 0.36, 0.8395, 0.6548], ["O", 0.9935, 0.2915, 0.8722], ["O", 0.9257, 0.7009, 0.7832], ["O", 0.5406, 0.7716, 0.6383], ["O", 0.7759, 0.5097, 0.9249], ["O", 0.2399, 0.182, 0.6605], ["O", 0.1662, 0.1378, 0.9019], ["O", 0.8258, 0.9139, 0.926], ["O", 0.4819, 0.5241, 0.8806], ["O", 0.8135, 0.8287, 0.6063], ["Si", 0.6256, 0.424, 0.942], ["Si", 0.5303, 0.409, 0.8846], ["O", 0.3155, 0.809, 0.9239], ["O", 0.6818, 0.3711, 0.8016], ["Si", 0.3369, 0.4759, 0.6892], ["O", 0.6608, 0.973, 0.778], ["O", 0.9825, 0.1062, 0.7344], ["Si", 0.8159, 0.4967, 0.8932], ["O", 0.691, 0.4877, 0.874], ["O", 0.3911, 0.7665, 0.7737], ["O", 0.646, 0.0353, 0.6494], ["Si", 0.1764, 0.0002, 0.9071], ["Zr", 0.086, 0.1826, 0.8699], ["O", 0.1965, 0.3045, 0.6144], ["O", 0.6365, 0.3109, 0.9612], ["O", 0.4689, 0.9916, 0.9622], ["O", 0.6055, 0.3336, 0.705], ["O", 0.2066, 0.5277, 0.9195], ["Si", 0.3266, 0.1591, 0.7824], ["Si", 0.0489, 0.157, 0.7651], ["Si", 0.2331, 0.7489, 0.6339], ["Si", 0.8049, 0.9897, 0.9533], ["Si", 0.7813, 0.9503, 0.7918], ["Si", 0.4934, 0.1704, 0.6247], ["O", 0.3318, 0.5256, 0.6578], ["O", 0.96, 0.6368, 0.8843], ["O", 0.4483, 0.9338, 0.8371], ["Si", 0.0135, 0.695, 0.8089], ["O", 0.1838, 0.3577, 0.6979], ["O", 0.9578, 0.9899, 0.9659], ["O", 0.8081, 0.3469, 0.8876], ["Si", 0.5242, 0.8832, 0.6582], ["O", 0.4478, 0.4213, 0.6912], ["O", 0.8359, 0.1428, 0.961], ["O", 0.6219, 0.3132, 0.6132], ["O", 0.224, 0.8152, 0.7433], ["Si", 0.3697, 0.2817, 0.8362], ["Si", 0.8138, 0.1101, 0.6462], ["Si", 0.828, 0.3809, 0.8097], ["O", 0.8885, 0.214, 0.6715], ["O", 0.4004, 0.6837, 0.8598], ["Si", 0.534, 0.8785, 0.7576], ["O", 0.8576, 0.7213, 0.9616], ["Zr", 0.6963, 0.5379, 0.7011], ["O", 0.3882, 0.6108, 0.7087], ["O", 0.4884, 0.4238, 0.8215], ["O", 0.4852, 0.0349, 0.6112], ["O", 0.9632, 0.8157, 0.6491], ["Si", 0.5495, 0.74, 0.7077], ["O", 0.3288, 0.0589, 0.7152], ["O", 0.1902, 0.8606, 0.9651], ["O", 0.3182, 0.6318, 0.9614], ["O", 0.6638, 0.8688, 0.9666], ["O", 0.4529, 0.3125, 0.7729], ["O", 0.9443, 0.5355, 0.8196], ["O", 0.1252, 0.5645, 0.7624], ["O", 0.085, 0.6533, 0.6494], ["Si", 0.3505, 0.9766, 0.74], ["O", 0.857, 0.1759, 0.6158], ["Si", 0.1587, 0.4759, 0.9512], ["O", 0.3324, 0.1521, 0.8156], ["Si", 0.5711, 0.4213, 0.7942], ["O", 0.889, 0.3466, 0.7826], ["O", 0.3152, 0.0396, 0.9249], ["Si", 0.3421, 0.681, 0.9276], ["O", 0.1728, 0.754, 0.7982], ["O", 0.0622, 0.0339, 0.6161], ["O", 0.0427, 0.8794, 0.9235], ["O", 0.7362, 0.9164, 0.8236], ["O", 0.9478, 0.3601, 0.7302], ["Si", 0.229, 0.7253, 0.7693], ["Si", 0.0763, 0.7624, 0.8654], ["O", 0.7407, 0.0767, 0.8686], ["Si", 0.4159, 0.6139, 0.6318], ["O", 0.4818, 0.7126, 0.9122], ["Si", 0.9358, 0.655, 0.6456], ["O", 0.4792, 0.5464, 0.612], ["O", 0.4814, 0.1633, 0.657], ["O", 0.2945, 0.6489, 0.616], ["O", 0.8582, 0.9889, 0.6507], ["O", 0.6668, 0.8041, 0.8722], ["O", 0.2262, 0.2811, 0.8415], ["O", 0.6476, 0.689, 0.694], ["O", 0.5893, 0.7959, 0.7386], ["O", 0.1709, 0.3472, 0.9625], ["Si", 0.833, 0.2484, 0.8662], ["O", 0.0152, 0.7804, 0.8361], ["Si", 0.2109, 0.1813, 0.6289], ["Si", 0.7912, 0.6892, 0.7673], ["O", 0.9279, 0.0016, 0.8605], ["O", 0.3565, 0.0438, 0.7698], ["O", 0.9336, 0.0894, 0.7895]]}, "structure_after_r2scan": {"lattice_angstrom": [[9.567, 5.524, 0.0], [-9.567, 5.524, 0.0], [0.0, 0.0, 48.615]], "sites_fractional": [["Ga", 0.9951, 0.5015, 0.5726], ["Ga", 0.1709, 0.8369, 0.5758], ["Ga", 0.002, 0.9998, 0.5766], ["Ga", 0.169, 0.3303, 0.5781], ["Ga", 0.3302, 0.6653, 0.5764], ["Ga", 0.3342, 0.1661, 0.5735], ["Ga", 0.4963, 0.5029, 0.5769], ["Ga", 0.6838, 0.8316, 0.5784], ["Ga", 0.5019, 0.0032, 0.576], ["Ga", 0.6633, 0.3331, 0.5773], ["Ga", 0.838, 0.6688, 0.5819], ["Ga", 0.8328, 0.1676, 0.5789], ["N", 0.1654, 0.666, 0.5633], ["N", 0.3348, 0.0003, 0.5617], ["N", 0.166, 0.165, 0.5627], ["N", 0.328, 0.4995, 0.5634], ["N", 0.5066, 0.8322, 0.5668], ["N", 0.4981, 0.3377, 0.5633], ["N", 0.6701, 0.6621, 0.5644], ["N", 0.8375, 0.0051, 0.564], ["N", 0.6707, 0.1693, 0.5636], ["N", 0.8286, 0.4982, 0.5635], ["N", 0.0013, 0.8325, 0.5647], ["N", 0.0023, 0.3352, 0.5656], ["Ga", 0.1671, 0.6672, 0.523], ["Ga", 0.3335, 0.0, 0.5226], ["Ga", 0.1661, 0.1662, 0.5232], ["Ga", 0.3325, 0.4994, 0.5237], ["Ga", 0.502, 0.8335, 0.5247], ["Ga", 0.5004, 0.3348, 0.5235], ["Ga", 0.6678, 0.6658, 0.5244], ["Ga", 0.8337, 0.0009, 0.524], ["Ga", 0.6679, 0.1676, 0.524], ["Ga", 0.831, 0.5001, 0.5236], ["Ga", 0.9992, 0.8325, 0.5244], ["Ga", 0.0003, 0.3323, 0.5242], ["N", 0.0, 0.5, 0.5105], ["N", 0.1667, 0.8333, 0.5105], ["N", 0.0, 0.0, 0.5105], ["N", 0.1667, 0.3333, 0.5105], ["N", 0.3333, 0.6667, 0.5105], ["N", 0.3333, 0.1667, 0.5105], ["N", 0.5, 0.5, 0.5105], ["N", 0.6667, 0.8333, 0.5105], ["N", 0.5, 0.0, 0.5105], ["N", 0.6667, 0.3333, 0.5105], ["N", 0.8333, 0.6667, 0.5105], ["N", 0.8333, 0.1667, 0.5105], ["Ga", 0.0, 0.5, 0.4703], ["Ga", 0.1667, 0.8333, 0.4703], ["Ga", 0.0, 0.0, 0.4703], ["Ga", 0.1667, 0.3333, 0.4703], ["Ga", 0.3333, 0.6667, 0.4703], ["Ga", 0.3333, 0.1667, 0.4703], ["Ga", 0.5, 0.5, 0.4703], ["Ga", 0.6667, 0.8333, 0.4703], ["Ga", 0.5, 0.0, 0.4703], ["Ga", 0.6667, 0.3333, 0.4703], ["Ga", 0.8333, 0.6667, 0.4703], ["Ga", 0.8333, 0.1667, 0.4703], ["N", 0.1667, 0.6667, 0.4571], ["N", 0.3333, 1.0, 0.4571], ["N", 0.1667, 0.1667, 0.4571], ["N", 0.3333, 0.5, 0.4571], ["N", 0.5, 0.8333, 0.4571], ["N", 0.5, 0.3333, 0.4571], ["N", 0.6667, 0.6667, 0.4571], ["N", 0.8333, 1.0, 0.4571], ["N", 0.6667, 0.1667, 0.4571], ["N", 0.8333, 0.5, 0.4571], ["N", 0.0, 0.8333, 0.4571], ["N", 1.0, 0.3333, 0.4571], ["Ga", 0.1667, 0.6667, 0.4169], ["Ga", 0.3333, 1.0, 0.4169], ["Ga", 0.1667, 0.1667, 0.4169], ["Ga", 0.3333, 0.5, 0.4169], ["Ga", 0.5, 0.8333, 0.4169], ["Ga", 0.5, 0.3333, 0.4169], ["Ga", 0.6667, 0.6667, 0.4169], ["Ga", 0.8333, 1.0, 0.4169], ["Ga", 0.6667, 0.1667, 0.4169], ["Ga", 0.8333, 0.5, 0.4169], ["Ga", 0.0, 0.8333, 0.4169], ["Ga", 1.0, 0.3333, 0.4169], ["N", 0.0, 0.5, 0.4037], ["N", 0.1667, 0.8333, 0.4037], ["N", 0.0, 0.0, 0.4037], ["N", 0.1667, 0.3333, 0.4037], ["N", 0.3333, 0.6667, 0.4037], ["N", 0.3333, 0.1667, 0.4037], ["N", 0.5, 0.5, 0.4037], ["N", 0.6667, 0.8333, 0.4037], ["N", 0.5, 0.0, 0.4037], ["N", 0.6667, 0.3333, 0.4037], ["N", 0.8333, 0.6667, 0.4037], ["N", 0.8333, 0.1667, 0.4037], ["Ga", 0.0, 0.5, 0.3634], ["Ga", 0.1667, 0.8333, 0.3634], ["Ga", 0.0, 0.0, 0.3634], ["Ga", 0.1667, 0.3333, 0.3634], ["Ga", 0.3333, 0.6667, 0.3634], ["Ga", 0.3333, 0.1667, 0.3634], ["Ga", 0.5, 0.5, 0.3634], ["Ga", 0.6667, 0.8333, 0.3634], ["Ga", 0.5, 0.0, 0.3634], ["Ga", 0.6667, 0.3333, 0.3634], ["Ga", 0.8333, 0.6667, 0.3634], ["Ga", 0.8333, 0.1667, 0.3634], ["N", 0.1667, 0.6667, 0.3503], ["N", 0.3333, 1.0, 0.3503], ["N", 0.1667, 0.1667, 0.3503], ["N", 0.3333, 0.5, 0.3503], ["N", 0.5, 0.8333, 0.3503], ["N", 0.5, 0.3333, 0.3503], ["N", 0.6667, 0.6667, 0.3503], ["N", 0.8333, 1.0, 0.3503], ["N", 0.6667, 0.1667, 0.3503], ["N", 0.8333, 0.5, 0.3503], ["N", 0.0, 0.8333, 0.3503], ["N", 1.0, 0.3333, 0.3503], ["H", 0.3333, 1.0, 0.3293], ["H", 0.1667, 0.1667, 0.3293], ["H", 0.3333, 0.5, 0.3293], ["H", 0.5, 0.8333, 0.3293], ["H", 0.6667, 0.6667, 0.3293], ["H", 0.6667, 0.1667, 0.3293], ["H", 0.8333, 0.5, 0.3293], ["H", 0.0, 0.8333, 0.3293], ["H", 1.0, 0.3333, 0.3293], ["Ga", 0.9999, 0.4991, 0.9994], ["Ga", 0.1691, 0.833, 0.001], ["Ga", 0.9957, 0.9967, 0.0032], ["Ga", 0.1668, 0.3339, 0.0], ["Ga", 0.3343, 0.6662, 0.0009], ["Ga", 0.3357, 0.1669, 0.0065], ["Ga", 0.5083, 0.5021, 0.9972], ["Ga", 0.6636, 0.8343, 0.0029], ["Ga", 0.5003, 0.0006, 0.9984], ["Ga", 0.6646, 0.3307, 0.9976], ["Ga", 0.8338, 0.6721, 0.9984], ["Ga", 0.8344, 0.1668, 0.9988], ["N", 0.1669, 0.6646, 0.0136], ["N", 0.3354, 0.0012, 0.0145], ["N", 0.1665, 0.1665, 0.0128], ["N", 0.3392, 0.4998, 0.0123], ["N", 0.4946, 0.8335, 0.0138], ["N", 0.5013, 0.3348, 0.0134], ["N", 0.6674, 0.668, 0.0134], ["N", 0.8331, 0.0026, 0.0153], ["N", 0.6674, 0.1667, 0.0119], ["N", 0.8323, 0.5016, 0.011], ["N", 0.0025, 0.8331, 0.0138], ["N", 0.999, 0.3316, 0.0134], ["Ga", 0.1665, 0.6658, 0.0533], ["Ga", 0.334, 0.9987, 0.0542], ["Ga", 0.1656, 0.1672, 0.054], ["Ga", 0.3353, 0.5004, 0.0526], ["Ga", 0.4986, 0.8335, 0.0536], ["Ga", 0.5024, 0.3359, 0.0536], ["Ga", 0.6669, 0.6664, 0.0531], ["Ga", 0.8327, 0.0011, 0.0543], ["Ga", 0.667, 0.1667, 0.0523], ["Ga", 0.8333, 0.5005, 0.0521], ["Ga", 0.9998, 0.8321, 0.0536], ["Ga", 0.999, 0.3327, 0.0531], ["N", 0.0, 0.5, 0.0666], ["N", 0.1667, 0.8333, 0.0666], ["N", 0.0, 0.0, 0.0666], ["N", 0.1667, 0.3333, 0.0666], ["N", 0.3333, 0.6667, 0.0666], ["N", 0.3333, 0.1667, 0.0666], ["N", 0.5, 0.5, 0.0666], ["N", 0.6667, 0.8333, 0.0666], ["N", 0.5, 0.0, 0.0666], ["N", 0.6667, 0.3333, 0.0666], ["N", 0.8333, 0.6667, 0.0666], ["N", 0.8333, 0.1667, 0.0666], ["Ga", 0.0, 0.5, 0.1068], ["Ga", 0.1667, 0.8333, 0.1068], ["Ga", 0.0, 0.0, 0.1068], ["Ga", 0.1667, 0.3333, 0.1068], ["Ga", 0.3333, 0.6667, 0.1068], ["Ga", 0.3333, 0.1667, 0.1068], ["Ga", 0.5, 0.5, 0.1068], ["Ga", 0.6667, 0.8333, 0.1068], ["Ga", 0.5, 0.0, 0.1068], ["Ga", 0.6667, 0.3333, 0.1068], ["Ga", 0.8333, 0.6667, 0.1068], ["Ga", 0.8333, 0.1667, 0.1068], ["N", 0.1667, 0.6667, 0.12], ["N", 0.3333, 1.0, 0.12], ["N", 0.1667, 0.1667, 0.12], ["N", 0.3333, 0.5, 0.12], ["N", 0.5, 0.8333, 0.12], ["N", 0.5, 0.3333, 0.12], ["N", 0.6667, 0.6667, 0.12], ["N", 0.8333, 1.0, 0.12], ["N", 0.6667, 0.1667, 0.12], ["N", 0.8333, 0.5, 0.12], ["N", 0.0, 0.8333, 0.12], ["N", 1.0, 0.3333, 0.12], ["Ga", 0.1667, 0.6667, 0.1603], ["Ga", 0.3333, 1.0, 0.1603], ["Ga", 0.1667, 0.1667, 0.1603], ["Ga", 0.3333, 0.5, 0.1603], ["Ga", 0.5, 0.8333, 0.1603], ["Ga", 0.5, 0.3333, 0.1603], ["Ga", 0.6667, 0.6667, 0.1603], ["Ga", 0.8333, 1.0, 0.1603], ["Ga", 0.6667, 0.1667, 0.1603], ["Ga", 0.8333, 0.5, 0.1603], ["Ga", 0.0, 0.8333, 0.1603], ["Ga", 1.0, 0.3333, 0.1603], ["N", 0.0, 0.5, 0.1734], ["N", 0.1667, 0.8333, 0.1734], ["N", 0.0, 0.0, 0.1734], ["N", 0.1667, 0.3333, 0.1734], ["N", 0.3333, 0.6667, 0.1734], ["N", 0.3333, 0.1667, 0.1734], ["N", 0.5, 0.5, 0.1734], ["N", 0.6667, 0.8333, 0.1734], ["N", 0.5, 0.0, 0.1734], ["N", 0.6667, 0.3333, 0.1734], ["N", 0.8333, 0.6667, 0.1734], ["N", 0.8333, 0.1667, 0.1734], ["Ga", 0.0, 0.5, 0.2137], ["Ga", 0.1667, 0.8333, 0.2137], ["Ga", 0.0, 0.0, 0.2137], ["Ga", 0.1667, 0.3333, 0.2137], ["Ga", 0.3333, 0.6667, 0.2137], ["Ga", 0.3333, 0.1667, 0.2137], ["Ga", 0.5, 0.5, 0.2137], ["Ga", 0.6667, 0.8333, 0.2137], ["Ga", 0.5, 0.0, 0.2137], ["Ga", 0.6667, 0.3333, 0.2137], ["Ga", 0.8333, 0.6667, 0.2137], ["Ga", 0.8333, 0.1667, 0.2137], ["N", 0.1667, 0.6667, 0.2269], ["N", 0.3333, 1.0, 0.2269], ["N", 0.1667, 0.1667, 0.2269], ["N", 0.3333, 0.5, 0.2269], ["N", 0.5, 0.8333, 0.2269], ["N", 0.5, 0.3333, 0.2269], ["N", 0.6667, 0.6667, 0.2269], ["N", 0.8333, 1.0, 0.2269], ["N", 0.6667, 0.1667, 0.2269], ["N", 0.8333, 0.5, 0.2269], ["N", 0.0, 0.8333, 0.2269], ["N", 1.0, 0.3333, 0.2269], ["H", 0.3333, 1.0, 0.2478], ["H", 0.1667, 0.1667, 0.2478], ["H", 0.3333, 0.5, 0.2478], ["H", 0.5, 0.8333, 0.2478], ["H", 0.6667, 0.6667, 0.2478], ["H", 0.6667, 0.1667, 0.2478], ["H", 0.8333, 0.5, 0.2478], ["H", 0.0, 0.8333, 0.2478], ["H", 1.0, 0.3333, 0.2478], ["O", 0.5457, 0.8662, 0.6906], ["O", 0.6345, 0.5731, 0.7832], ["O", 0.8203, 0.5665, 0.6695], ["O", 0.5592, 0.5059, 0.9614], ["Si", 0.5079, 0.6796, 0.8824], ["O", 0.8878, 0.6109, 0.6137], ["O", 0.1766, 0.7154, 0.8586], ["O", 0.1672, 0.1309, 0.7709], ["O", 0.2023, 0.8367, 0.612], ["O", 0.4095, 0.2635, 0.8666], ["O", 0.0284, 0.491, 0.9627], ["Zr", 0.4099, 0.2179, 0.6896], ["Si", 0.341, 0.7934, 0.8532], ["O", 0.5008, 0.3555, 0.9164], ["Si", 0.0054, 0.4012, 0.7614], ["O", 0.3393, 0.168, 0.6128], ["Si", 0.7548, 0.9494, 0.8566], ["Zr", 0.9813, 0.2447, 0.7072], ["O", 0.7705, 0.6323, 0.7368], ["Si", 0.3262, 0.9255, 0.9445], ["O", 0.7865, 0.8335, 0.7746], ["Si", 0.914, 0.9107, 0.633], ["O", 0.4863, 0.972, 0.7383], ["O", 0.8003, 0.2788, 0.8353], ["Si", 0.9112, 0.8498, 0.9432], ["O", 0.096, 0.3239, 0.7663], ["O", 0.1447, 0.9145, 0.8785], ["O", 0.3561, 0.8404, 0.6551], ["O", 0.9846, 0.2869, 0.8733], ["O", 0.9123, 0.6961, 0.7828], ["O", 0.5354, 0.7694, 0.6397], ["O", 0.762, 0.5096, 0.924], ["O", 0.2353, 0.1817, 0.6607], ["O", 0.1504, 0.1303, 0.9042], ["O", 0.8192, 0.9084, 0.9261], ["O", 0.4726, 0.521, 0.8794], ["O", 0.8116, 0.8313, 0.6067], ["Si", 0.6141, 0.4236, 0.9416], ["Si", 0.5139, 0.4011, 0.8843], ["O", 0.3285, 0.8116, 0.9231], ["O", 0.6711, 0.3693, 0.8025], ["Si", 0.3298, 0.474, 0.6893], ["O", 0.6495, 0.9711, 0.7784], ["O", 0.9716, 0.1061, 0.7346], ["Si", 0.8013, 0.4912, 0.8925], ["O", 0.6731, 0.4719, 0.8732], ["O", 0.3793, 0.7658, 0.7743], ["O", 0.6432, 0.0343, 0.65], ["Si", 0.1645, 0.9938, 0.9076], ["Zr", 0.0779, 0.1789, 0.8709], ["O", 0.1967, 0.3047, 0.6142], ["O", 0.6306, 0.3142, 0.9612], ["O", 0.4685, 0.9985, 0.962], ["O", 0.5979, 0.3328, 0.7053], ["O", 0.205, 0.5281, 0.9198], ["Si", 0.3154, 0.1574, 0.7824], ["Si", 0.0382, 0.1565, 0.7654], ["Si", 0.229, 0.7487, 0.6344], ["Si", 0.8022, 0.9879, 0.9532], ["Si", 0.7708, 0.9491, 0.7921], ["Si", 0.4908, 0.1693, 0.6252], ["O", 0.3229, 0.5209, 0.6577], ["O", 0.9418, 0.6343, 0.8835], ["O", 0.4394, 0.9346, 0.8408], ["Si", 0.0012, 0.694, 0.8086], ["O", 0.1788, 0.354, 0.6988], ["O", 0.9517, 0.9836, 0.9659], ["O", 0.8005, 0.3441, 0.8885], ["Si", 0.5201, 0.8832, 0.659], ["O", 0.4431, 0.4221, 0.6908], ["O", 0.8365, 0.1422, 0.9609], ["O", 0.6194, 0.3122, 0.6135], ["O", 0.2134, 0.8141, 0.7434], ["Si", 0.3528, 0.2749, 0.8363], ["Si", 0.811, 0.1097, 0.6466], ["Si", 0.8181, 0.3797, 0.81], ["O", 0.8864, 0.2182, 0.6711], ["O", 0.3849, 0.6867, 0.8657], ["Si", 0.5224, 0.876, 0.7582], ["O", 0.8468, 0.7146, 0.962], ["Zr", 0.687, 0.5379, 0.701], ["O", 0.38, 0.6103, 0.7082], ["O", 0.475, 0.4174, 0.8225], ["O", 0.4833, 0.0344, 0.6114], ["O", 0.9602, 0.8154, 0.6492], ["Si", 0.5412, 0.7395, 0.7082], ["O", 0.3202, 0.0575, 0.7152], ["O", 0.1925, 0.846, 0.9645], ["O", 0.3137, 0.6306, 0.9619], ["O", 0.6601, 0.8706, 0.9669], ["O", 0.4419, 0.3117, 0.7735], ["O", 0.9351, 0.5351, 0.8194], ["O", 0.1141, 0.5641, 0.7636], ["O", 0.0811, 0.6532, 0.6499], ["Si", 0.3407, 0.975, 0.7401], ["O", 0.8522, 0.1708, 0.6158], ["Si", 0.1549, 0.4758, 0.9512], ["O", 0.3189, 0.1466, 0.8157], ["Si", 0.5595, 0.4186, 0.7952], ["O", 0.8773, 0.3435, 0.7828], ["O", 0.3058, 0.031, 0.9243], ["Si", 0.3445, 0.6779, 0.9282], ["O", 0.1613, 0.7579, 0.7982], ["O", 0.06, 0.0342, 0.6164], ["O", 0.0367, 0.8699, 0.9249], ["O", 0.728, 0.9157, 0.8241], ["O", 0.9416, 0.3637, 0.7303], ["Si", 0.2176, 0.7257, 0.7698], ["Si", 0.0593, 0.7599, 0.8648], ["O", 0.7311, 0.0749, 0.869], ["Si", 0.4112, 0.6132, 0.6324], ["O", 0.4861, 0.6999, 0.9151], ["Si", 0.9316, 0.6543, 0.646], ["O", 0.4774, 0.5501, 0.612], ["O", 0.4776, 0.1614, 0.6574], ["O", 0.2915, 0.6498, 0.6163], ["O", 0.857, 0.9899, 0.6515], ["O", 0.6573, 0.8026, 0.8726], ["O", 0.2086, 0.2742, 0.8407], ["O", 0.641, 0.6913, 0.6942], ["O", 0.5764, 0.7913, 0.7394], ["O", 0.1675, 0.3472, 0.9625], ["Si", 0.825, 0.2463, 0.8666], ["O", 0.9993, 0.7789, 0.8356], ["Si", 0.2088, 0.181, 0.6291], ["Si", 0.7763, 0.6858, 0.768], ["O", 0.9182, 0.9991, 0.8616], ["O", 0.347, 0.0439, 0.7696], ["O", 0.9228, 0.0882, 0.7896]]}, "definitions": "The barrier for holes is the channel's valence edge less the insulator's, and that for electrons is the insulator's conduction edge less the channel's. By our own rule, the glass's valence edge passes over one filled level for every 20 anions, which in oxides usually puts it 0.2 to 0.7 eV under the highest, and with nitrogen can put it further. Its conduction edge passes over up to as many empty levels that are spread over fewer than ten atoms.", "run_times": ["r²SCAN and HSE06 on the channel's crystal (4 atoms): 11 s on 16 vCPUs (Intel Xeon).", "melt, quench and vibrations of the glass with PET-MAD, 6 runs (114 atoms): 2,374 to 2,482 s each on 4 vCPUs (AMD EPYC).", "r²SCAN relaxation of the glass in the DFT code, 6 runs (114 atoms): 124 to 277 s each on 16 vCPUs (AMD EPYC, Intel Xeon).", "levels of the glass in the DFT code, once with HSE06 and twice with dielectric-dependent PBE0, 6 runs (114 atoms): 188 to 464 s each on 16 vCPUs (AMD EPYC, Intel Xeon).", "melt and quench of the insulator on the channel with PET-MAD, 10 runs (297 atoms): 1,053 to 2,272 s each on 16 vCPUs (AMD EPYC, Intel Xeon).", "r²SCAN relaxation of the stack in the DFT code, 10 runs (387 atoms): 348 to 521 s each on 16 vCPUs (AMD EPYC)."]}